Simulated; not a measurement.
{"formula": "AuV2Te6", "space_group": "C2/m", "property": "Mössbauer parameters", "of": {"nucleus": "197Au"}, "method": {"name": "r²SCAN+rVV10", "program": "dft", "known_error": "Those of linear gold(I) were 11 to 38% too small, and those of square-planar gold(III) up to 1.9 mm/s off, most of all where the measured one is near zero. These runs use the DFT code's usual PAW data, as the ground state did."}, "notes": ["The hyperfine field rests on the calculated magnetic order, leaves out its orbital and dipolar parts, which can be as large, and isn't given as a value. It has hardly been tested at this nucleus, and may be several times off.", "Spin–orbit coupling is left out, which can move the gradients at and beside Au and Te. In our tests it moved some heavy elements' by next to nothing, and Bi's in Bi₂Se₃ by over half.", "The gradients are those of the magnetic state, whose order, uneven filling of the orbitals or slight distortion can give a site a gradient or an asymmetry that the structure's symmetry forbids.", "The remaining notes are on the crystal's structure and ground state.", "r²SCAN+rVV10 can give a metal moments that are too large, or that the real one lacks, and can choose the wrong order."], "values": {"sites": {"Au": {"isomer_shift_mm_per_s": null, "quadrupole_splitting_mm_per_s": -3.61, "Vzz_1e21_V_per_m2": -34.0, "asymmetry": 0.06, "Vzz_axis": "towards a neighbouring Te", "contact_hyperfine_field_T": null}}}, "structure": {"cell": {"a": 13.408, "b": 3.95, "c": 9.075, "beta": 97.59}, "sites": [["Au", "2a", 0, 0, 0], ["V", "4i", 0.2991, 0, 0.642], ["Te", "4i", 0.0569, 0, 0.2906], ["Te", "4i", 0.322, 0, 0.9512], ["Te", "4i", 0.3412, 0, 0.3666]], "relaxed_in": "r²SCAN+rVV10", "starting_structure": "a calculated one from the Alexandria database"}, "ground_state": {"method": "r²SCAN+rVV10", "program": "dft", "energy_above_hull_meV_per_atom": 62, "magnetic_order": "antiferromagnetic"}, "notes_on_the_results": {"notes": ["The parameters are for atoms at rest. Velocities are for the γ ray of 77.3 keV. The splitting has the sign of eQVzz, for the ground level's tabulated quadrupole moment Q of +547 mb (Stone, IAEA, INDC(NDS)-0833, 2021).", "At Au the isomer shift comes out as +1.95 mm/s.", "At Au the calculation gives a contact hyperfine field of zero.", "By Löwdin's projections in the DFT code, Au's d orbitals hold 9.67 electrons, and dxy + dx²−y² − (dxz + dyz)/2 − dz² is +0.13, with z along the axis of Vzz. These counts move charge from anions to cations, so they compare only between sites with like neighbours, and to about 0.03 electron. A positive imbalance makes Vzz more positive, but uneven p orbitals, which aren't counted, often outweigh it.", "The isomer shift is against a source in Pt, from the density at the nucleus by a straight line that is fitted to the measured shifts of 12 sites. It misses those by nearly a fifth of their range, so the shift isn't given as a value."]}, "run_times": {"this_property": ["r²SCAN+rVV10 single point with electric field gradients (18 atoms, 480 k-points, spin-polarised): 7.1 min on 16 vCPUs (Intel Xeon).", "r²SCAN+rVV10 single point with electric field gradients on a coarser k-mesh as a check (18 atoms, 225 k-points, spin-polarised): 3.8 min on 16 vCPUs (Intel Xeon).", "r²SCAN+rVV10 single point (18 atoms, 216 k-points, spin-polarised): 1.7 min on 16 vCPUs (AMD EPYC).", "Together these used 3.4 vCPU-hours."]}}